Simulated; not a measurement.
{"formula": "Cd3Tl2Sb3", "space_group": "C2/m", "property": "band gap under pressure", "method": {"name": "r²SCAN+rVV10, from cells of slightly less and more volume with the shape and atoms relaxed, at 0 K", "program": "dft", "known_error": "In our tests of r²SCAN on nine mostly stiff crystals without moments, the gap's dE/d ln V was on average 1.0 eV from the measured one and its dE/dP 7 meV per GPa, though a soft crystal's error per GPa can be many times that."}, "notes": ["The remaining notes are on the crystal's structure and ground state.", "The ground state's band edges weren't searched for again with spin–orbit coupling, so its gap with that may be too wide. The ground state's two gaps alone don't show whether spin–orbit coupling has inverted the bands.", "With spin–orbit coupling a gap in r²SCAN+rVV10 is usually too narrow, unless the bands are inverted, so it needn't be nearer the real one than the gap without."], "caution": "Some of these results are doubtful; see the notes after them.", "values": {"gap_slope_with_pressure_meV_per_GPa": 24.2, "gap_slope_with_log_volume_eV": -1.04, "least_direct_gap_slope_with_log_volume_eV": -1.8, "hydrostatic_bulk_modulus_GPa": 43.0}, "structure": {"cell": {"a": 17.326, "b": 4.898, "c": 11.945, "beta": 112.95}, "sites": [["Cd", "4i", 0.0542, 0, 0.2746], ["Cd", "4i", 0.366, 0, 0.3383], ["Cd", "4i", 0.3948, 0, 0.9283], ["Tl", "4i", 0.1791, 0, 0.891], ["Tl", "4i", 0.3111, 0, 0.6077], ["Sb", "4i", 0.0876, 0, 0.5299], ["Sb", "4i", 0.19, 0, 0.1862], ["Sb", "4i", 0.4661, 0, 0.186]], "relaxed_in": "r²SCAN+rVV10", "starting_structure": "a calculated one from the Materials Project"}, "ground_state": {"method": "r²SCAN+rVV10", "program": "dft", "energy_above_hull_meV_per_atom": 0, "band_gap_eV": 0.27, "band_gap_with_spin_orbit_eV": 0.09, "magnetic_order": "none"}, "notes_on_the_results": {"notes": ["With 1% less and more volume (steps of 0.01 in ln V), and the shape and atoms relaxed, the pressure changes by +0.44 and −0.42 GPa, which is a bulk modulus of 43.0 GPa. Each 1% of volume changes a by 0.39%, b by 0.27% and c by 0.36%, and the angles too.", "The r²SCAN+rVV10 gap changes by +10 meV when squeezed and by −11 meV when stretched, so dE/d ln V is −1.04 eV and dE/dP is 24.2 meV per GPa.", "The least direct gap changes by +18 meV when squeezed and by −18 meV when stretched, so its dE/d ln V is −1.80 eV and its dE/dP is 41.9 meV per GPa.", "Spin–orbit coupling more than halves the gap in r²SCAN+rVV10, so these values, which leave it out, may be far off.", "The remaining notes are on the crystal's structure and ground state.", "In r²SCAN+rVV10, a gap as narrow as this crystal's is often half the real one, or less."]}, "run_times": {"this_property": ["r²SCAN+rVV10 relaxation in a fixed cell, 7 runs (16 atoms, 108 k-points): from 20 s (1 step) to 55 s (6 steps) on 16 vCPUs, summing to 4.3 min.", "r²SCAN+rVV10 single point with band energies, 3 runs (16 atoms, 60 k-points, bands at 108 k-points): 22 to 26 s each on 16 vCPUs (AMD EPYC), summing to 72 s.", "Together these used 88 vCPU-minutes."]}}